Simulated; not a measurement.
{"formula": "Ca2MgZn4Ge3", "space_group": "P-4m2", "property": "orbital make-up of the electronic states", "method": {"name": "r²SCAN, with Löwdin's projections of the states", "program": "our DFT code", "known_error": "In our tests on 61 crystals, our DFT code and VASP agreed within 0.05 eV on a centre and 1 point on a share nine times in ten, but another choice of orbitals often changes a share by 10 to 60% of itself, and typically moves a centre by 0.1 eV, or by 0.3 for an early metal's d and 0.7 for a metal's p."}, "notes": ["Our DFT code projects the states on free atoms' orbitals, made orthogonal by Löwdin's method, and our own script averages over energy, so counts and shares are approximate.", "A shell's centre is the mean energy of the middle 80% of its filled states, over all its element's atoms, and its marks are the means around their 10% and 90% points. Its count includes its share of the bonds, so a formally empty shell has one too.", "In our tests against measurement (in arXiv:1505.05245 and arXiv:2007.11150), r²SCAN put the d states of Zn and Cd 1.6 to 3.2 eV too high.", "Energies are from the Fermi level, and states are counted down to −17 eV. A shell may have gaps between its marks, so its centre is a mean and needn't be a level. Weight in a distant band can pull a mark far out, and the centre too.", "Densities of states are of both spins, and are converged to about 5%, except beside narrow peaks and in dips. Those at the Fermi level are averaged over about 0.1 eV, so beside a steep edge they take in its tail.", "The rest of the states lies in shells that aren't named, such as most elements' outer s, or in no orbital, as between the atoms. Most metals' empty p shells aren't projected on, so their neighbours' counts and shares take in part of that weight.", "The empty d shell of Ca is projected on for the shares, and not for the counts.", "The d shell of Ca is wide enough to take in part of the neighbours' states, so its weight at the Fermi level can be too high."], "values": {"filled_shells": {"Zn 3d": {"electrons_per_atom": 10.0, "centre_eV": -7.84, "lower_mark_eV": -8.1, "upper_mark_eV": -7.6}, "Ge 4s": {"electrons_per_atom": 1.7, "centre_eV": -8.93, "lower_mark_eV": -10.6, "upper_mark_eV": -4.0}, "Ge 4p": {"electrons_per_atom": 4.2, "centre_eV": -3.01, "lower_mark_eV": -6.3, "upper_mark_eV": -0.9}}, "states_at_the_fermi_level_per_eV_per_atom": 0.2, "mean_states_per_eV_per_atom_in_ranges_from_the_fermi_level": {"−1.5 to 0 eV": 0.31, "−0.3 to 0 eV": 0.23, "0 to 0.3 eV": 0.16, "0 to 1.5 eV": 0.27}, "shares_at_the_fermi_level_percent": {"Ge 4p": 41, "Ca 3d": 23, "Ge 4s": 2, "Zn 3d": 2, "the rest": 32}, "states_at_the_fermi_level_per_eV_per_atom_of_its_element": {"Ca 3d": 0.23, "Zn 3d": 0.009, "Ge 4s": 0.014, "Ge 4p": 0.27}}, "structure": {"cell": {"a": 4.171, "c": 11.083}, "sites": [["Ca", "2g", 0, 0.5, 0.2636], ["Mg", "1a", 0, 0, 0], ["Zn", "1c", 0.5, 0.5, 0.5], ["Zn", "1d", 0, 0, 0.5], ["Zn", "2g", 0, 0.5, 0.8552], ["Ge", "1b", 0.5, 0.5, 0], ["Ge", "2g", 0, 0.5, 0.6352]], "relaxed_in": "r²SCAN", "starting_structure": "a calculated one from the Alexandria database"}, "ground_state": {"method": "r²SCAN", "program": "our DFT code", "energy_above_hull_meV_per_atom": 54, "magnetic_order": "none"}, "notes_on_the_results": {"notes": ["Within 1.5 eV of the Fermi level the density of states, per eV and atom and averaged over about 0.1 eV, is highest (0.48) at +1.15 eV. Within 1.5 eV of the Fermi level it is lowest (0.14) at +0.60 eV."]}, "run_times": {"this_property": ["Our DFT code, r²SCAN single point with density of states, 2 runs (10 atoms, 324 k-points, 1,536-point k-mesh for the density of states): 26 to 30 s each on 16 vCPUs (AMD EPYC).", "Of these, the runs added for the analysis of the shells (methods run: r²SCAN) used 6.9 vCPU-minutes.", "Of these, the runs added for the analysis of the Fermi level (methods run: r²SCAN) used 8.0 vCPU-minutes.", "A calculation may also rest on runs that weren't added for it."]}}